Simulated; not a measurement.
{"series": "Exchange of hydroxide, oxide or water for C₂H₄O₂, to give W(VI) with n × acetate, at a net charge of −1", "what_changes": "the number of ligands, n", "about": "These values are gathered from the members' own records, and the series may have further members that aren't given here. A pair of members is compared in the methods that have both. The methods disagree on it if two put it in opposite orders, each by more than any stated margin, and it's otherwise too close to tell if one is within that margin. Signs are counted likewise. A percentage is null where the mean size is within the margin. Agreement between methods doesn't show that they're right.", "quantities": [{"quantity": "log₁₀ K of exchange, with 12 outer waters", "methods_and_checks": ["Single points in def2-TZVPD and SMD water, with any CCSD(T) in a local approximation (DLPNO) and near its basis limit, on B3LYP-D4's structures and vibrations of the lowest forms that a learned potential proposed, at 25 °C. Any CCSD(T) has ωB97M-V's outer waters. All methods share their arrangements, which scatter by about 6 kJ/mol a solute, so small differences between members may be chance. We found too few measured constants of this sort to check it. As a rough guide, this is the check of our binding constants. Against 553 binding constants that were measured, or follow from measured constants, ωB97M-V's values with 12 outer waters were 2.5 powers of ten off on average (50% of their mean size), with a mean error of +1.8.", "The local approximation can err more for a metal's oxo ions than for other species. On seven such reactions it was within 0.04 eV of canonical CCSD(T) for four, and off by 1.0, 2.2 and 2.3 powers of ten for the rest, the last being for HMnO₄'s pKa with no outer waters, which it puts at −2.0 against the canonical −4.3 (about 50% off)."], "members": [{"member": "n = 1", "note": "[WO₃(OH)]⁻ + C₂H₄O₂ + H₂O ⇌ [WO₂(C₂H₃O₂)(OH)₂(H₂O)]⁻.", "ωB97M-V": 3.0, "PBE0-D3(BJ)": -2.1, "r²SCAN-D4": 1.4, "CCSD(T)": 1.2}, {"member": "n = 2", "note": "[WO₂(C₂H₃O₂)(OH)₂(H₂O)]⁻ + C₂H₄O₂ ⇌ [WO₂(C₂H₃O₂)₂(OH)(H₂O)]⁻ + H₂O.", "ωB97M-V": 0.8, "PBE0-D3(BJ)": 0.7}]}, {"quantity": "log₁₀ K of exchange, with no outer waters", "methods_and_checks": ["Single points in def2-TZVPD and SMD water, with any CCSD(T) in a local approximation (DLPNO) and near its basis limit, on B3LYP-D4's structures and vibrations of the lowest forms that a learned potential proposed, at 25 °C. Each species' form was chosen by ωB97M-V, allowing for outer waters, and so needn't be its lowest without them, or in another method. We found too few measured constants of this sort to check it. As a rough guide, this is the check of our binding constants. Against 553 binding constants that were measured, or follow from measured constants, ωB97M-V's values with no outer waters were 9.3 powers of ten off on average (185% of their mean size), with a mean error of +9.3.", "The local approximation can err more for a metal's oxo ions than for other species. On seven such reactions it was within 0.04 eV of canonical CCSD(T) for four, and off by 1.0, 2.2 and 2.3 powers of ten for the rest, the last being for HMnO₄'s pKa with no outer waters, which it puts at −2.0 against the canonical −4.3 (about 50% off)."], "members": [{"member": "n = 1", "note": "[WO₃(OH)]⁻ + C₂H₄O₂ + H₂O ⇌ [WO₂(C₂H₃O₂)(OH)₂(H₂O)]⁻.", "ωB97M-V": -0.8, "PBE0-D3(BJ)": -1.8, "r²SCAN-D4": 0.6, "LC-ωPBE-D3(BJ)": -1.0, "CCSD(T)": -2.6}, {"member": "n = 2", "note": "[WO₂(C₂H₃O₂)(OH)₂(H₂O)]⁻ + C₂H₄O₂ ⇌ [WO₂(C₂H₃O₂)₂(OH)(H₂O)]⁻ + H₂O.", "ωB97M-V": -1.3, "PBE0-D3(BJ)": -1.7, "r²SCAN-D4": -1.8, "LC-ωPBE-D3(BJ)": -1.4}]}, {"quantity": "the product's shortest bond from the centre to that ligand, in Å", "methods_and_checks": ["B3LYP-D4 in C-PCM water, with no outer waters. Each species' form was chosen by ωB97M-V, allowing for outer waters, and so needn't be its lowest without them, or in another method."], "members": [{"member": "n = 1", "note": "In [WO₂(C₂H₃O₂)(OH)₂(H₂O)]⁻.", "B3LYP-D4": 2.221}, {"member": "n = 2", "note": "In [WO₂(C₂H₃O₂)₂(OH)(H₂O)]⁻.", "B3LYP-D4": 2.045}]}]}